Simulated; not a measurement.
{"material": "amorphous SiO₂/largely crystalline HfO₂ with an oxide layer of 75% V and 25% Sr", "family": "dipole layers between amorphous silica and largely crystalline hafnia", "design": {"dopant": "V", "codopant": "Sr", "share": 25}, "added_cations_1e14_per_cm2": {"Sr": 1.81, "V": 5.44}, "method": "Learned potentials made this structure. NEP89 quenched the two films, and PET-MAD relaxed them, and then, with every mass set to 25 u, melted the middle of the stack at 5000 K, held it at 3200 K for 4.5 ps, cooled it to 1400 K in 9 ps and then to 100 K, and relaxed it. r²SCAN at 500 eV (PAW, Γ point, dipole correction) then relaxed it for up to 12 steps, towards 0.12 eV/Å. Atoms tagged 0 stayed where the potentials put them, and those tagged 2 moved as one body. The undoped stacks' and crystalline oxides' values were calculated beforehand in the DFT code, with the same PAW files. A threshold shift is the vacuum step of a blank, which is the same stack with a layer of HfO₂, less this stack's.", "check_against_measurements": "This method missed its check: for six elements, differences between mean shifts were 0.32 V off, where 0.25 was allowed and predicting no change gives 0.44. That supports a large change's direction, and not its size. The other quantities are unchecked. Measured with Sr alone, in other stacks: the most negative of five caps of unknown dose (Kirsch et al., Applied Physics Letters, 2008), whose shifts were 0.25 to 0.6 V in size (Sivasubramani et al., VLSI Symposium 2007). No measured shift was compared for V.", "limits": "There is no silicon channel, gate metal or fixed charge, and the layer was put at the interface by hand. The potentials have no explicit long-range electrostatics. PET-MAD's energies favour large dipoles more than r²SCAN's do, so it probably exaggerates differences between layers. The slab's free faces can set its gap. The melt's height is fixed by an assumed volume for each oxide, which the added thickness mostly repeats.", "note": "This is one small glass. Its step scatters from glass to glass by 0.6 to 1.2 V, depending on the layer, so only the mean of many is a prediction. A state's shares are as the DFT code divides it among the atoms, and another division would give other shares.", "zero_of_the_shifts": "The blank only adds HfO₂ to HfO₂, which should shift nothing, yet its vacuum step lies 0.26 ± 0.05 V from that of the stack with no layer, for an unknown cause. So the zero of these shifts is unsure by about that much, and those from the blank were mostly more negative than the measured ones.", "threshold_shift_of_all_cells_V": {"mean": -0.378, "standard_error": 0.071, "cells": 126, "mean_from_the_stack_with_no_layer": -0.111}, "left_out_of_the_mean_because": "the gap was under 0.2 eV", "r2SCAN": {"vacuum_step_hafnia_less_silica_eV": -3.323, "slab_gap_eV": 0.041, "highest_filled_state_shares": {"Si": 0.05, "O": 0.94, "Hf": 0.0, "Sr": 0.01, "V": 0.0}, "lowest_empty_state_shares": {"Si": 0.0, "O": 0.24, "Hf": 0.02, "Sr": 0.0, "V": 0.74}, "threshold_shift_V": 1.391, "largest_force_left_eV_per_angstrom": 0.101, "dopants": {"Sr": {"effective_coordination_number": 4.17, "oxygen_bond_angstrom": 2.387, "share_of_its_oxygens_on_Si": 0.38, "share_of_its_oxygens_on_Hf": 0.62}, "V": {"effective_coordination_number": 3.92, "oxygen_bond_angstrom": 1.736, "share_of_its_oxygens_on_Si": 0.1, "share_of_its_oxygens_on_Hf": 0.6}}, "Si_O_Si_bridges": 44, "oxygens_on_one_Si": 8, "O_O_bonds": 0}, "structure_from_the_learned_potentials": {"cell_angstrom": [10.5, 10.5, 30.0], "elements": "Si O O O O Si Si O O O Si O Si O O Si Si O Si Si O O O O O O O Si O O Si O O O O O O O Si O Si Si O O Si O Si O O O O Si O O O O Si O O O Si O O Si O O Si O O Si Si Si O Hf Hf O O O O O O O O Hf O Hf O O O O O Hf O Hf O Hf O O O O O Hf Hf O O Hf Hf O O O O O Hf Hf O O O O Hf Hf O O O O Hf Hf O O O O Hf Hf O O Hf Hf O Hf Hf O O O Hf O Sr O V O V V O O O O Sr O O O V O O O V O V O O O O", "tags": "0000010110110111001010101011001011000011011001010110110111100001101001002212221211111122212121211221211122121112221111221221121112222221122122111111111111111111111111111", "positions_angstrom": [[2.89, 8.423, 5.86], [7.888, 6.806, 6.209], [8.286, 2.009, 7.187], [9.665, 8.575, 5.712], [4.387, 8.602, 5.285], [9.42, 10.415, 12.293], [6.776, 9.222, 8.742], [4.324, 3.724, 9.843], [7.301, 5.26, 13.472], [8.072, 8.752, 7.878], [8.061, 9.933, 15.114], [10.236, 3.867, 9.89], [1.938, 3.24, 6.927], [7.246, 0.058, 9.462], [5.682, 3.213, 13.999], [9.454, 5.317, 9.898], [1.843, 8.073, 8.402], [3.144, 2.26, 6.448], [5.772, 4.892, 14.004], [1.388, 6.0, 6.402], [6.037, 1.976, 10.659], [4.971, 0.527, 5.695], [10.352, 0.483, 18.527], [1.742, 9.541, 5.503], [8.181, 5.354, 10.93], [8.966, 5.626, 8.397], [10.39, 6.568, 10.43], [7.834, 6.205, 12.286], [0.643, 9.047, 7.86], [0.4, 2.81, 6.623], [1.75, 1.081, 12.038], [2.182, 4.626, 6.164], [4.139, 8.12, 11.69], [9.761, 9.062, 11.43], [7.006, 9.18, 5.45], [5.868, 2.868, 6.14], [1.496, 6.551, 7.934], [10.315, 5.756, 6.105], [2.594, 8.571, 11.438], [6.107, 8.197, 9.8], [8.16, 8.385, 6.284], [6.868, 0.63, 10.92], [8.292, 0.874, 11.648], [10.125, 0.452, 6.233], [8.85, 5.644, 6.773], [2.428, 10.148, 11.622], [0.329, 9.528, 6.322], [2.217, 8.2, 9.919], [4.987, 1.571, 8.199], [5.144, 7.357, 17.271], [1.412, 7.748, 12.279], [9.874, 1.693, 7.204], [9.282, 6.868, 12.75], [6.048, 9.963, 11.734], [2.157, 7.042, 5.425], [6.744, 7.403, 12.127], [5.718, 8.398, 11.371], [1.537, 2.002, 10.658], [8.843, 9.978, 13.736], [5.635, 9.435, 7.615], [4.702, 1.822, 6.606], [6.578, 3.609, 8.501], [3.113, 8.473, 7.477], [10.364, 7.566, 11.726], [0.244, 0.754, 12.559], [1.97, 3.516, 8.512], [0.76, 2.658, 9.416], [10.328, 1.296, 8.689], [8.047, 4.34, 6.309], [5.42, 2.758, 9.31], [7.188, 3.207, 7.031], [5.518, 9.542, 6.002], [3.551, 2.082, 22.887], [0.05, 0.612, 24.28], [6.702, 4.671, 17.155], [7.046, 2.082, 22.892], [5.296, 4.569, 24.657], [5.301, 7.01, 24.708], [5.154, 8.706, 20.974], [5.302, 9.819, 24.653], [6.958, 3.606, 19.018], [8.746, 6.02, 20.846], [7.08, 8.624, 19.255], [3.576, 10.027, 20.484], [3.505, 8.626, 18.905], [10.491, 4.752, 20.634], [0.047, 4.61, 22.7], [0.045, 7.333, 22.895], [0.056, 9.861, 22.696], [3.953, 0.702, 18.478], [1.803, 9.816, 24.651], [5.355, 7.368, 19.398], [3.548, 4.61, 22.702], [3.572, 4.794, 20.649], [0.048, 2.084, 22.894], [7.123, 4.784, 20.632], [1.863, 8.753, 21.005], [3.549, 7.331, 22.898], [8.796, 4.569, 24.656], [8.828, 3.534, 21.044], [7.053, 7.329, 22.889], [1.804, 7.262, 19.479], [8.816, 7.404, 19.401], [8.403, 5.73, 16.336], [1.803, 1.758, 24.704], [3.551, 0.612, 24.278], [5.356, 2.252, 19.219], [8.795, 7.014, 24.715], [0.071, 7.178, 15.139], [0.172, 8.72, 19.082], [5.241, 3.094, 17.298], [3.555, 9.856, 22.697], [7.049, 5.863, 24.284], [8.797, 3.199, 23.182], [3.358, 3.244, 19.252], [1.796, 5.913, 20.952], [0.045, 6.18, 19.126], [1.865, 1.866, 17.682], [7.048, 0.614, 24.283], [8.798, 8.449, 23.18], [6.791, 0.91, 18.848], [1.796, 4.566, 24.656], [8.803, 9.822, 24.648], [5.4, 5.959, 20.838], [5.913, 2.148, 15.592], [1.798, 8.447, 23.18], [8.971, 8.666, 21.017], [9.163, 10.32, 16.308], [5.157, 0.755, 20.754], [5.296, 1.762, 24.71], [5.298, 3.202, 23.182], [5.302, 8.447, 23.181], [1.792, 7.008, 24.71], [7.049, 9.859, 22.699], [0.044, 5.862, 24.286], [7.015, 10.237, 20.487], [0.339, 3.335, 19.091], [1.799, 3.2, 23.18], [3.546, 5.861, 24.287], [7.571, 3.095, 16.294], [8.797, 1.762, 24.709], [7.05, 4.607, 22.701], [10.457, 10.136, 20.609], [1.934, 7.244, 17.334], [3.599, 3.733, 11.996], [1.765, 3.425, 21.08], [10.411, 9.732, 17.436], [1.704, 4.989, 15.696], [1.783, 2.439, 19.36], [8.96, 7.193, 15.849], [8.807, 0.684, 20.616], [7.741, 8.305, 15.266], [2.63, 1.885, 13.038], [1.794, 0.853, 20.28], [8.748, 2.166, 18.288], [6.79, 0.379, 15.276], [3.203, 7.29, 15.272], [3.568, 6.148, 19.159], [3.68, 8.024, 16.867], [3.947, 9.587, 16.398], [5.739, 5.271, 15.595], [7.086, 6.122, 18.812], [1.664, 6.56, 15.702], [1.414, 9.976, 16.724], [3.041, 0.67, 17.004], [3.81, 1.503, 15.841], [4.614, 5.481, 13.144], [9.313, 7.983, 17.333], [5.299, 3.444, 20.989]]}, "structure_after_r2SCAN": {"cell_angstrom": [10.5, 10.5, 30.0], "elements": "Si O O O O Si Si O O O Si O Si O O Si Si O Si Si O O O O O O O Si O O Si O O O O O O O Si O Si Si O O Si O Si O O O O Si O O O O Si O O O Si O O Si O O Si O O Si Si Si O Hf Hf O O O O O O O O Hf O Hf O O O O O Hf O Hf O Hf O O O O O Hf Hf O O Hf Hf O O O O O Hf Hf O O O O Hf Hf O O O O Hf Hf O O O O Hf Hf O O Hf Hf O Hf Hf O O O Hf O Sr O V O V V O O O O Sr O O O V O O O V O V O O O O", "tags": "0000010110110111001010101011001011000011011001010110110111100001101001002212221211111122212121211221211122121112221111221221121112222221122122111111111111111111111111111", "positions_angstrom": [[2.89, 8.423, 5.86], [7.888, 6.806, 6.209], [8.286, 2.009, 7.187], [9.665, 8.575, 5.712], [4.387, 8.602, 5.285], [9.503, 10.375, 12.335], [6.776, 9.222, 8.742], [4.345, 3.654, 9.898], [7.407, 5.16, 13.474], [8.072, 8.752, 7.878], [8.579, 9.7, 15.303], [10.242, 3.849, 9.895], [1.938, 3.24, 6.927], [7.3, 0.002, 9.529], [6.211, 2.849, 14.089], [9.466, 5.303, 9.887], [1.843, 8.073, 8.402], [3.144, 2.26, 6.448], [6.018, 4.508, 14.088], [1.388, 6.0, 6.402], [6.115, 1.938, 10.652], [4.971, 0.527, 5.695], [10.829, 0.13, 18.759], [1.742, 9.541, 5.503], [8.206, 5.353, 10.933], [8.966, 5.626, 8.397], [10.434, 6.522, 10.454], [7.869, 6.166, 12.309], [0.643, 9.047, 7.86], [0.4, 2.81, 6.623], [1.813, 1.116, 11.994], [2.182, 4.626, 6.164], [4.145, 8.061, 11.702], [9.787, 9.03, 11.444], [7.006, 9.18, 5.45], [5.868, 2.868, 6.14], [1.496, 6.551, 7.934], [10.315, 5.756, 6.105], [2.616, 8.58, 11.438], [6.122, 8.181, 9.809], [8.16, 8.385, 6.284], [6.889, 0.575, 10.975], [8.261, 0.762, 11.82], [10.125, 0.452, 6.233], [8.85, 5.644, 6.773], [2.5, 10.155, 11.678], [0.329, 9.528, 6.322], [2.213, 8.229, 9.925], [4.987, 1.571, 8.199], [5.732, 6.932, 17.478], [1.442, 7.737, 12.28], [9.874, 1.693, 7.204], [9.322, 6.841, 12.778], [6.028, 9.915, 11.764], [2.157, 7.042, 5.425], [6.728, 7.326, 12.158], [5.732, 8.35, 11.376], [1.584, 1.982, 10.592], [9.174, 9.892, 13.855], [5.635, 9.435, 7.615], [4.702, 1.822, 6.606], [6.578, 3.609, 8.501], [3.113, 8.473, 7.477], [10.391, 7.536, 11.732], [0.294, 0.785, 12.478], [1.97, 3.516, 8.512], [0.76, 2.641, 9.388], [10.328, 1.296, 8.689], [8.047, 4.34, 6.309], [5.464, 2.717, 9.327], [7.188, 3.207, 7.031], [5.518, 9.542, 6.002], [4.138, 1.716, 23.086], [0.637, 0.246, 24.479], [7.132, 4.385, 17.294], [7.633, 1.716, 23.091], [5.882, 4.203, 24.856], [5.888, 6.644, 24.907], [5.729, 8.332, 21.186], [5.889, 9.453, 24.852], [7.548, 3.273, 19.15], [9.318, 5.654, 21.03], [7.659, 8.278, 19.47], [4.168, 9.649, 20.682], [4.097, 8.245, 19.1], [11.063, 4.375, 20.826], [0.634, 4.244, 22.899], [0.632, 6.967, 23.094], [0.642, 9.495, 22.895], [4.562, 0.321, 18.641], [2.39, 9.45, 24.85], [5.947, 7.001, 19.608], [4.135, 4.244, 22.9], [4.145, 4.415, 20.84], [0.635, 1.718, 23.093], [7.707, 4.405, 20.807], [2.448, 8.384, 21.207], [4.136, 6.965, 23.096], [9.383, 4.203, 24.854], [9.401, 3.174, 21.25], [7.64, 6.963, 23.088], [2.378, 6.898, 19.695], [9.388, 7.039, 19.59], [8.809, 5.484, 16.464], [2.39, 1.392, 24.902], [4.138, 0.246, 24.477], [5.979, 1.882, 19.391], [9.381, 6.648, 24.914], [0.613, 6.724, 15.303], [0.749, 8.366, 19.268], [5.765, 2.729, 17.497], [4.142, 9.49, 22.896], [7.636, 5.497, 24.483], [9.384, 2.833, 23.381], [3.935, 2.847, 19.468], [2.375, 5.543, 21.156], [0.624, 5.814, 19.327], [2.427, 1.462, 17.885], [7.634, 0.248, 24.482], [9.385, 8.083, 23.379], [7.455, 0.587, 19.078], [2.383, 4.2, 24.855], [9.389, 9.456, 24.847], [5.975, 5.585, 21.033], [6.404, 1.876, 15.72], [2.385, 8.081, 23.378], [9.568, 8.285, 21.211], [9.756, 10.017, 16.451], [5.74, 0.382, 20.932], [5.883, 1.396, 24.909], [5.884, 2.835, 23.381], [5.888, 8.081, 23.38], [2.379, 6.642, 24.908], [7.636, 9.493, 22.898], [0.631, 5.496, 24.484], [7.613, 9.888, 20.702], [0.906, 2.954, 19.293], [2.386, 2.834, 23.379], [4.132, 5.495, 24.486], [8.055, 2.869, 16.41], [9.383, 1.396, 24.908], [7.637, 4.241, 22.9], [11.024, 9.783, 20.814], [2.472, 6.909, 17.544], [3.274, 3.999, 11.869], [2.338, 3.054, 21.278], [10.941, 9.393, 17.643], [2.204, 4.572, 16.108], [2.357, 2.052, 19.555], [9.495, 6.893, 15.99], [9.388, 0.313, 20.945], [8.336, 8.06, 15.424], [2.636, 2.02, 12.961], [2.38, 0.469, 20.472], [9.333, 1.87, 18.226], [7.302, 0.094, 15.636], [3.776, 6.79, 15.525], [4.135, 5.766, 19.354], [4.244, 7.588, 17.074], [4.46, 9.155, 16.596], [6.11, 4.815, 15.72], [7.657, 5.783, 19.014], [2.198, 6.134, 15.96], [1.953, 9.617, 16.972], [3.613, 0.285, 17.198], [4.341, 1.115, 16.006], [4.705, 4.991, 13.401], [9.872, 7.651, 17.5], [5.907, 3.068, 21.17]]}, "run_times": ["melt and quench of 2 cells with the learned potential PET-MAD, 64 runs (169 atoms): 2,301 to 7,429 s each on 4 vCPUs (AMD EPYC, Intel Xeon).", "r²SCAN relaxation, 128 runs (169 atoms): 111 to 795 s each on 16 vCPUs (AMD EPYC, Intel Xeon).", "HSE06 single point, 4 runs (169 atoms): 723 to 1,147 s each on 16 vCPUs (AMD EPYC, Intel Xeon)."]}